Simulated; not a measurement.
{"subject": "3C-SiC with B on 3.7% of the Si sites (1.8×10²¹ cm⁻³)", "series": ["Dopants on 3.7% of the Si sites of 3C-SiC (1.8×10²¹ cm⁻³)", "B on Si in 3C-SiC"], "host": {"name": "3C-SiC", "space_group": "F-43m", "conventional_vectors_ang": {"a": [4.357, 0.0, 0.0], "b": [0.0, 0.0, 4.357], "c": [0.0, -4.357, 0.0]}, "about": "Its lattice was relaxed beforehand in our DFT code, with r²SCAN.", "conduction_edge_at": "X", "valence_edge_at": "Γ"}, "cell": {"about": "One neutral dopant in a periodic cell with the undoped lattice, so the dopants form an ordered array, all of them substitutional, with no pairs, clusters or compensating defects. It doesn't show whether so much can be dissolved, or how much of it would be active in a real sample. In particular, one neutral dopant can't form a negative DX centre by taking another's electron.", "formula": "Si26C27B", "nearest_dopants_apart_ang": 9.2, "vectors_ang": [[0.0, 6.535, 6.535], [6.535, 0.0, 6.535], [6.535, 6.535, 0.0]]}, "structure": {"method": "r²SCAN in VASP 6.6.1 (our patched build), on a k-mesh of 3×3×3, through Γ, with our own optimiser. PBEsol first relaxed 6 starts with no symmetry in a cell of 64 atoms: the dopant on its site, with its neighbours moved out or in, with a bond broken in either of two ways, and shaken. r²SCAN then relaxed the lowest few there, each with the symmetry that it nearly had, and the best once more with no symmetry and a bond stretched. The lowest, and up to three others that might be lower at this concentration, were then relaxed in this cell. A form with less symmetry is taken only if it's lower by about 0.03 eV. In r²SCAN, a dopant whose valence differs from the replaced atom's began with a moment, and unless one is given lost it, or was lower without it. A hybrid's own relaxation, which wasn't run, might trap a carrier that this leaves free.", "site": "Si site, beside 4 C", "point_group": "-43m", "keeps_the_site's_symmetry": true, "dopant's_move_ang": 0.0, "bonds_ang": ["C 1.776", "C 1.776", "C 1.776", "C 1.776"], "the_replaced_atom's_bonds_ang": ["C 1.887", "C 1.887", "C 1.887", "C 1.887"], "atoms_near_the_dopant_ang": ["B 0.000 0.000 0.000", "C 1.025 -1.025 -1.025", "C 1.025 1.025 1.025", "C -1.025 -1.025 1.025", "C -1.025 1.025 -1.025", "Si 2.154 2.154 0.003", "Si -2.154 -2.154 0.003", "Si 2.154 0.003 2.154", "Si -0.003 -2.154 2.154", "Si -2.154 0.003 -2.154", "Si -0.003 2.154 -2.154", "Si 0.003 2.154 2.154", "Si -2.154 -0.003 2.154", "Si -2.154 2.154 -0.003", "Si 0.003 -2.154 -2.154", "Si 2.154 -0.003 -2.154", "Si 2.154 -2.154 -0.003", "C 3.268 1.089 -1.089", "C -1.089 -3.268 -1.089", "C 3.268 -1.089 1.089", "C 1.089 -3.268 1.089", "C -1.089 -1.089 -3.268", "C 1.089 1.089 -3.268", "C 1.089 -1.089 3.268", "C 1.089 3.268 -1.089", "C -3.268 -1.089 -1.089", "C -1.089 1.089 3.268", "C -1.089 3.268 1.089", "C -3.268 1.089 1.089"]}, "lattice_strain": {"method": "r²SCAN in VASP 6.6.1 (our patched build): the doped cell's stress, less the undoped cell's and corrected for the plane waves' cutoff and the forces left on its atoms, over the host's stiffness. This is the strain that would free the cell, to first order, averaged over the dopant's orientations. It includes the free carriers' own effect. The bands below are at the undoped lattice, and the gap's further change is the undoped host's under this strain, in r²SCAN.", "known_error": "Against measured lattices, for 17 dopants in Si, Ge, diamond, GaAs, GaSb and two oxides, the median error in the strain over the dopants' density was 0.25 Å³, or 9%, with every sign right, which passed our check. In those oxides, Nb's in SrTiO₃ was 1% too large, and Sn's in In₂O₃ 37% too small. It has no layered host.", "mean_linear_strain_percent": -0.368, "linear_strain_over_the_dopants'_density_ang3": -2.05, "gap's_further_change_eV": -0.007}, "bands": {"method": "Each method is a self-consistent run in VASP 6.6.1 (our patched build) on the structure above, with a Gaussian smearing of 0.08 eV and no spin–orbit coupling. Our own script unfolds its orbitals by projecting them on the host's Bloch states. A doped cell's band edge is where most of the weight of the host's edge state has gone, so the dopant's own states may lie in the gap beyond it. Where the dopant splits degenerate states, an edge or valley is the mean of those that fold onto one k-point of the cell. Changes are from the same cell with no dopant, and an edge's own shift is against the mean potential at the cores of the host's atoms beyond the dopant's neighbours. A share on an atom is that of the weight within all the atoms' spheres. Carriers count as free where over half of their orbital (or 35%, if that gives a whole number of them) lies on the host's few states nearest the edge, or nearly all on its nearest dozen, and the edge itself holds some. Two filled orbitals that share one such state evenly count as one. The plane waves reach 430 eV, with the PAW files B_GW, C_GW and Si_GW. The undoped host's Fermi surface for that many carriers comes from fine k-meshes of its primitive cell, in the same method, at 0 K, and gives the rigid bands' values. The unfolded band's shift and slope at 4 pairs of k-points then give the values with the dopant, and those with the same carriers in a uniform background in its place. Those points lie away from the array's Bragg planes, on HSE06's surface for the nearest of 0.5, 1, 2 or 3 carriers in the cell. An ordered array also slows an orbital just by mixing in the host's states that it folds nearby, as a random alloy wouldn't. So the slope is divided by that which the same mixture of up to 14 of the nearest would have in the rigid bands. The Fermi level and the edges keep the array's repulsion between those states, except among nearly level ones, whose mean is taken. The optical mass is ne²/ε₀ωp², with ωp unscreened, so a measured plasma edge lies lower by about √ε∞. It has no enhancement by phonons. None of these functionals has the carriers' dynamical screening, which narrows a real doped crystal's gap, and only the hybrid has part of their exchange. The array folds host states near the valence edge onto each other, and the dopant's self-consistent potential mixes them. The scattering potential is the root-mean-square matrix element between those that first become nearly level, about 0.26 eV from the edge and 0.83 Å⁻¹ apart, times the cell's volume. Where a second band is nearly level at the same wavevector, the mean includes the element with it too, which may be zero by symmetry. In the Born approximation the rate of scattering between them goes as its square. It isn't a mobility, and says nothing of scattering between other states. It's left out where the dopant mixes them strongly with further levels.", "known_error": "The masses missed our check against measured plasma energies: for 10 pairs of host and dopant, HSE06's median error was 32%, and the meta-GGAs' 19 to 34%. In HSE06, Mo in In₂O₃ got no mass, and counts as a miss. P in Ge was within 1%, Sn in In₂O₃ about 10% too light, C in GaAs 45% too heavy, and Nb in SrTiO₃ 65% too light. Two labs' masses for Al in ZnO themselves differ by a factor of 1.8. The rise of the absorption edge, or of the Fermi level over the valence edge, missed our check: for 10 donors in oxides and GaN, HSE06's was always above the measured one, by a median of 0.24 eV, or 82%, and the meta-GGAs' by 0.23 to 0.29 eV. It had the right order in 39 of the 41 pairs of one lab's samples that differ by over 0.05 eV. The gap's narrowing by carriers missed our check: for Si in β-Ga₂O₃ and Zn in GaAs, HSE06 gave only about 12% of that inferred from measurements, and the meta-GGAs about 5%. In our tests on F in ZnO and Al in Si, a cutoff of 620 eV with finer grids moved the meta-GGAs' change of gap, Fermi level and mass by at most 1%. For Al in 54 atoms of Si, a finer k-mesh moved HSE06's by 3%, 1% and under 1%. The array's shape matters. For 147 dopants in two shapes of cell, scaled to one concentration, r²SCAN's change of gap differed by a median of 0.012 eV (28% of it), and for one in ten by over 0.04 eV, or more than its own size. Between two shapes of cell, for 120 donors and acceptors in r²SCAN, the dopant's effect on the Fermi level differed by a median of 0.006 eV (2% of its depth), and for one in ten by over 0.04 eV (9%). Its effect on the mass differed by under 4% of the mass for nine in ten.", "HSE06, a screened hybrid": {"k_mesh": "2×2×2, through Γ", "spin": "It was run without spin.", "outcome": "Each dopant gives 1 free hole to the host's valence band, or 1.8×10²¹ cm⁻³.", "undoped_gap_eV": 2.224, "gap_change_eV": -0.092, "conduction_edge": {"shift_eV": 0.153, "weight_kept_percent": 99, "on_the_dopant_percent": 0.6}, "valence_edge": {"shift_eV": 0.245, "weight_kept_percent": 95, "on_the_dopant_percent": 2.1}, "free_holes": {"with_the_dopant": {"fermi_level_below_the_valence_edge_eV": 0.232, "fermi_level_below_the_conduction_edge_eV": 2.364, "optical_mass_in_electron_masses": 0.668, "unscreened_plasma_energy_eV": 1.92}, "undoped_in_a_uniform_background": {"gap_change_eV": -0.016, "fermi_level_below_the_valence_edge_eV": 0.214, "optical_mass_in_electron_masses": 0.669, "unscreened_plasma_energy_eV": 1.92}, "undoped_with_rigid_bands": {"fermi_level_below_the_valence_edge_eV": 0.185, "optical_mass_in_electron_masses": 0.683, "unscreened_plasma_energy_eV": 1.9, "states_at_the_fermi_level_per_eV_cm3": 1.3e+22}}, "band_at_the_fermi_surface": {"slope_over_the_undoped_band's": 1.02, "at_each_pair_of_k_points": [1.03, 1.03, 1.02, 1.01], "with_only_the_seven_nearest_put_down_to_the_array": 1.03, "with_the_array's_own_slowing": 0.99, "weight_kept_percent": 95, "on_the_dopant_percent": 2.0, "mostly_in_its_shell": "p", "on_the_replaced_atom_when_undoped_percent": 1.0}, "scattering_potential_for_holes_eV_ang3": 16.0}, "r²SCAN, a meta-GGA": {"k_mesh": "6×6×6, through Γ", "spin": "It was run without spin.", "outcome": "Each dopant gives 1 free hole to the host's valence band, or 1.8×10²¹ cm⁻³.", "undoped_gap_eV": 1.72, "gap_change_eV": -0.031, "conduction_edge": {"shift_eV": 0.148, "weight_kept_percent": 99, "on_the_dopant_percent": 0.6}, "valence_edge": {"shift_eV": 0.179, "weight_kept_percent": 95, "on_the_dopant_percent": 2.0}, "free_holes": {"with_the_dopant": {"fermi_level_below_the_valence_edge_eV": 0.197, "fermi_level_below_the_conduction_edge_eV": 1.886, "optical_mass_in_electron_masses": 0.71, "unscreened_plasma_energy_eV": 1.87}, "undoped_in_a_uniform_background": {"gap_change_eV": 0.046, "fermi_level_below_the_valence_edge_eV": 0.179, "optical_mass_in_electron_masses": 0.711, "unscreened_plasma_energy_eV": 1.86}, "undoped_with_rigid_bands": {"fermi_level_below_the_valence_edge_eV": 0.18, "optical_mass_in_electron_masses": 0.708, "unscreened_plasma_energy_eV": 1.87, "states_at_the_fermi_level_per_eV_cm3": 1.4e+22}, "rigid_bands'_change_with_spin_orbit_coupling": {"fermi_level's_depth_eV": 0.005, "optical_mass_percent": 1}}, "band_at_the_fermi_surface": {"slope_over_the_undoped_band's": 1.0, "at_each_pair_of_k_points": [1.0, 1.0, 1.0, 0.99], "with_only_the_seven_nearest_put_down_to_the_array": 1.0, "with_the_array's_own_slowing": 0.97, "weight_kept_percent": 95, "on_the_dopant_percent": 2.0, "mostly_in_its_shell": "p", "on_the_replaced_atom_when_undoped_percent": 1.0}, "scattering_potential_for_holes_eV_ang3": 15.0}, "TASK, a meta-GGA made for band gaps": {"k_mesh": "6×6×6, through Γ", "spin": "It was run without spin.", "outcome": "Each dopant gives 1 free hole to the host's valence band, or 1.8×10²¹ cm⁻³.", "undoped_gap_eV": 1.99, "gap_change_eV": -0.038, "conduction_edge": {"shift_eV": 0.154, "weight_kept_percent": 100, "on_the_dopant_percent": 0.7}, "valence_edge": {"shift_eV": 0.192, "weight_kept_percent": 95, "on_the_dopant_percent": 1.9}, "free_holes": {"with_the_dopant": {"fermi_level_below_the_valence_edge_eV": 0.207, "fermi_level_below_the_conduction_edge_eV": 2.159, "optical_mass_in_electron_masses": 0.673, "unscreened_plasma_energy_eV": 1.92}, "undoped_in_a_uniform_background": {"gap_change_eV": 0.049, "fermi_level_below_the_valence_edge_eV": 0.187, "optical_mass_in_electron_masses": 0.675, "unscreened_plasma_energy_eV": 1.91}, "undoped_with_rigid_bands": {"fermi_level_below_the_valence_edge_eV": 0.187, "optical_mass_in_electron_masses": 0.672, "unscreened_plasma_energy_eV": 1.92, "states_at_the_fermi_level_per_eV_cm3": 1.3e+22}}, "band_at_the_fermi_surface": {"slope_over_the_undoped_band's": 1.0, "at_each_pair_of_k_points": [1.0, 1.0, 1.0, 1.0], "with_only_the_seven_nearest_put_down_to_the_array": 1.0, "with_the_array's_own_slowing": 0.97, "weight_kept_percent": 95, "on_the_dopant_percent": 1.9, "mostly_in_its_shell": "p", "on_the_replaced_atom_when_undoped_percent": 1.0}, "scattering_potential_for_holes_eV_ang3": 16.0}, "LAK, a meta-GGA made for gaps and bonding": {"k_mesh": "6×6×6, through Γ", "spin": "It was run without spin.", "outcome": "Each dopant gives 1 free hole to the host's valence band, or 1.8×10²¹ cm⁻³.", "undoped_gap_eV": 2.132, "gap_change_eV": -0.034, "conduction_edge": {"shift_eV": 0.151, "weight_kept_percent": 99, "on_the_dopant_percent": 0.7}, "valence_edge": {"shift_eV": 0.185, "weight_kept_percent": 94, "on_the_dopant_percent": 2.1}, "free_holes": {"with_the_dopant": {"fermi_level_below_the_valence_edge_eV": 0.201, "fermi_level_below_the_conduction_edge_eV": 2.299, "optical_mass_in_electron_masses": 0.71, "unscreened_plasma_energy_eV": 1.86}, "undoped_in_a_uniform_background": {"gap_change_eV": 0.049, "fermi_level_below_the_valence_edge_eV": 0.184, "optical_mass_in_electron_masses": 0.711, "unscreened_plasma_energy_eV": 1.86}, "undoped_with_rigid_bands": {"fermi_level_below_the_valence_edge_eV": 0.184, "optical_mass_in_electron_masses": 0.707, "unscreened_plasma_energy_eV": 1.87, "states_at_the_fermi_level_per_eV_cm3": 1.4e+22}}, "band_at_the_fermi_surface": {"slope_over_the_undoped_band's": 1.0, "at_each_pair_of_k_points": [1.0, 1.0, 1.0, 0.99], "with_only_the_seven_nearest_put_down_to_the_array": 1.0, "with_the_array's_own_slowing": 0.96, "weight_kept_percent": 95, "on_the_dopant_percent": 2.1, "mostly_in_its_shell": "p", "on_the_replaced_atom_when_undoped_percent": 1.0}, "scattering_potential_for_holes_eV_ang3": 15.0}, "agreement": "The methods agree on the number of free carriers. At the undoped lattice the gap narrows in HSE06, r²SCAN, TASK and LAK. Against the rigid bands', the optical mass changes by no more than 8% in HSE06, r²SCAN, TASK and LAK."}, "run_times": ["PBEsol relaxation of a doped cell in VASP, 6 runs (64 atoms): 213 to 347 s each on 8 vCPUs (AMD EPYC).", "r²SCAN relaxation of a doped cell in VASP (64 atoms): 471 s on 16 vCPUs (AMD EPYC).", "r²SCAN relaxation of a doped cell in VASP (64 atoms): 1,118 s on 32 vCPUs (AMD EPYC).", "r²SCAN relaxation of a doped cell in VASP (54 atoms): 395 s on 8 vCPUs (AMD EPYC).", "r²SCAN bands of the doped cell in VASP (54 atoms): 495 s on 16 vCPUs (AMD EPYC).", "r²SCAN stress of the doped cell in VASP (54 atoms): 455 s on 16 vCPUs (AMD EPYC).", "r²SCAN stress of the undoped cell in VASP (54 atoms): 946 s on 16 vCPUs (AMD EPYC).", "r²SCAN bands of the undoped cell in VASP (54 atoms): 310 s on 32 vCPUs (AMD EPYC).", "r²SCAN bands of the undoped cell with carriers in a uniform background in VASP (54 atoms): 297 s on 32 vCPUs (AMD EPYC).", "TASK bands of the doped cell in VASP (54 atoms): 369 s on 16 vCPUs (AMD EPYC).", "TASK bands of the undoped cell in VASP (54 atoms): 314 s on 32 vCPUs (AMD EPYC).", "TASK bands of the undoped cell with carriers in a uniform background in VASP (54 atoms): 234 s on 32 vCPUs (Intel Xeon).", "LAK bands of the doped cell in VASP (54 atoms): 533 s on 16 vCPUs (AMD EPYC).", "LAK bands of the undoped cell in VASP (54 atoms): 328 s on 32 vCPUs (AMD EPYC).", "LAK bands of the undoped cell with carriers in a uniform background in VASP (54 atoms): 207 s on 32 vCPUs (AMD EPYC).", "HSE06 bands of the doped cell in VASP (54 atoms): 1,381 s on 32 vCPUs (AMD EPYC).", "HSE06 bands of the undoped cell in VASP (54 atoms): 1,647 s on 32 vCPUs (AMD EPYC).", "HSE06 bands of the undoped cell with carriers in a uniform background in VASP (54 atoms): 1,059 s on 32 vCPUs (AMD EPYC)."]}